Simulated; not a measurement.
{"formula": "Rb2CuMnBr6", "space_group": "I4/mmm", "property": "band gap", "method": {"name": "HSE06, without phonons or spin–orbit coupling", "program": "dft", "known_error": "In our tests on 44 magnetic insulators of 3d metals, HSE06 missed the measured gap, mostly an edge of absorption, by 0.7 eV on average, and was usually too wide."}, "notes": ["The least direct gap is taken within one spin.", "HSE06's band edges were sought on its k-mesh, at points where the ground state's bands lie at or near their edges, and where its own levels pointed to a narrower gap. So a place that symmetry doesn't fix is usually taken from those bands, and is only rough.", "HSE06 can hold up moments and open a false gap in a compound that is really a metal, as many with one d electron or a mixed valence are.", "Coordinates of k are in the reciprocal axes of the conventional cell.", "The remaining notes are on the crystal's structure and ground state.", "r²SCAN binds monovalent Cu in halides too weakly against divalent Cu and the metal, by 0.3 to 0.5 eV for each Cu atom in our tests against measurement. So it makes the real CuCl, CuBr and CuI unstable, and halides with less Cu too stable.", "r²SCAN+U+rVV10 can choose the wrong magnetic order, or give one to a crystal that really has none."], "caution": "The crystal's structure or ground state is in some doubt; see the notes after the results.", "structure": {"cell": {"a": 7.288, "c": 10.806}, "sites": [["Rb", "4d", 0, 0.5, 0.25], ["Cu", "2a", 0, 0, 0], ["Mn", "2b", 0, 0, 0.5], ["Br", "4e", 0, 0, 0.2651], ["Br", "8h", 0.2393, 0.2393, 0]], "relaxed_in": "r²SCAN+U+rVV10 (U = 1.7 eV on Mn)", "starting_structure": "a calculated one from the Alexandria database"}, "values": {"band_gap_eV": 0.89, "gap_type": "indirect", "valence_top_at": "Γ", "conduction_bottom_at": "near k = (0.5, 0, 0.02)", "least_direct_gap_eV": 1.15, "least_direct_gap_at": "near k = (0.39, 0, 0)", "sizes_of_the_largest_moments_within_atomic_spheres_μB": {"Mn": 4.39, "Cu": 0.48}}, "ground_state": {"method": "r²SCAN+U+rVV10", "program": "dft", "energy_above_hull_meV_per_atom": 19, "band_gap_eV": 0.0, "magnetic_order": "ferrimagnetic"}, "notes_on_the_results": {"notes": ["Both edges belong to the majority spin.", "The structure was relaxed as a metal's, since r²SCAN+U+rVV10 leaves it no gap.", "The remaining notes are on the crystal's structure and ground state.", "The crystal's relaxation moved far from the starting structure.", "The gap depends on the magnetic order: on the k-points of the final runs in r²SCAN+U+rVV10, an order with opposed spins at +14.1 meV per Mn has a gap of about 0.7 eV, where the given order has none.", "The crystal comes out as a metal with its U, which suits insulators: a U favours moments, and an order of charges or orbitals that would open a gap can be missed."]}, "run_times": {"this_property": ["HSE06 single point with band energies, 3 runs (10 atoms, 75 k-points, spin-polarised): from 30 s (bands at 5 k-points) to 38 s (bands at 9 k-points) on 16 vCPUs (AMD EPYC), summing to 1.7 min.", "HSE06 single point with band energies (10 atoms, 75 k-points, bands at 5 k-points, spin-polarised): 30 s on 32 vCPUs (AMD EPYC).", "PBEsol+U single point, 2 runs (10 atoms, 2×2×2 k-mesh, spin-polarised): 9 to 12 s each on 4 vCPUs (Intel Xeon).", "PBEsol+U search for the lowest filling of the orbitals (10 atoms, 2×2×2 k-mesh, spin-polarised, light settings): 7 s on 4 vCPUs (Intel Xeon).", "Together these used 45 vCPU-minutes."]}}